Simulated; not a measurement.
{"series": "A molecule breaks one of a surface atom's bonds (the etchant: HF; the proton's relay: none; the atom's end groups: F₃; the atom's bonds to the solid: 1; the earlier steps: 2 × HF; the kind of bond: one to the solid)", "what_changes": "the surface and its site", "about": "These values are gathered from the members' own records, and the series may have further members that aren't given here. A pair of members is compared in the methods that have both. The methods disagree on it if two put it in opposite orders, each by more than any stated margin, and it's otherwise too close to tell if one is within that margin. Signs are counted likewise. A percentage is null where the mean size is within the margin. Agreement between methods doesn't show that they're right.", "quantities": [{"quantity": "the barrier from the lowest earlier minimum on the surface to the saddle, in eV", "methods_and_checks": ["Plane-wave PAW DFT on slabs in the DFT code, with no zero-point terms. A learned potential proposed the structures, r²SCAN+rVV10 converged them, and any other method is a single point on those. Where 17 saddles from the same search were set against experiments, mostly for small molecules on silicon and metals, r²SCAN+rVV10's energy from the gas was off by 0.38 eV on average (70% of their mean size), and too low in 16. Against seven measured activation energies of eliminations from silanes, halodisilanes and germanes in the gas, r²SCAN+rVV10 with zero-point terms was off by 0.18 eV on average (8%), and missed our mark on the changes between like reactions (0.28 eV off, or about 100% of their mean size). On those molecules ωB97M-V (7%) and CCSD(T) (5%) met our marks. The highest step of one atom's removal didn't predict the measured activation energies of eight whole etches of Si and SiO₂, and missed our mark. Three of those, all by halogens or their atoms, had a stage for which no path to a stable product was found, and the other five were off by 0.8 eV on average (about 80%). RPBE has no dispersion term, so can put a state that dispersion binds, as it does a large adsorbed molecule, far too high. The methods' agreement is therefore also counted without it. A value “on a cluster” is a hybrid's on the slab, corrected to the named method on a cluster that is cut from it, and so isn't independent of that hybrid's."], "members": [{"member": "Si(100)-(2×1), with one H on each dimer atom; site 1; (*Si)SiF₃; bond to *Si (a back bond)", "note": "Its own record lists a doubt. Earlier steps left its group in a pit, and the value includes the relief of any strain there.", "r²SCAN+rVV10": 1.45, "CCSD(T) on a cluster": 1.81, "HSE06-D3(BJ)": 1.63, "rev-vdW-DF2": 1.45, "RPBE": 1.54, "ωB97M-V": 1.7}, {"member": "Si(111), with one H on each top Si atom; site 1; (*Si)SiF₃; bond to *Si (a back bond)", "note": "Earlier steps left its group in a pit, and the value includes the relief of any strain there.", "r²SCAN+rVV10": 1.53, "CCSD(T) on a cluster": 1.88, "HSE06-D3(BJ)": 1.75, "rev-vdW-DF2": 1.56, "RPBE": 1.8, "ωB97M-V": 1.76}, {"member": "Si₀.₅Ge₀.₅(100)-(2×1), with one H on each dimer atom; site 1; (*Ge)GeF₃; bond to *Ge (a back bond)", "note": "Its own record lists a doubt. Earlier steps left its group in a pit, and the value includes the relief of any strain there.", "r²SCAN+rVV10": 2.07, "CCSD(T) on a cluster": 2.5, "HSE06-D3(BJ)": 2.28, "rev-vdW-DF2": 2.08, "RPBE": 2.24, "ωB97M-V": 2.42}, {"member": "Si₀.₅Ge₀.₅(100)-(2×1), with one H on each dimer atom; site 2; (*Si)SiF₃; bond to *Si (a back bond)", "note": "Its own record lists a doubt. Earlier steps left its group in a pit, and the value includes the relief of any strain there.", "r²SCAN+rVV10": 1.49, "CCSD(T) on a cluster": 1.87, "HSE06-D3(BJ)": 1.67, "rev-vdW-DF2": 1.5, "RPBE": 1.63, "ωB97M-V": 1.73}, {"member": "Si₀.₅Ge₀.₅(100)-(2×1), with one H on each dimer atom; site 3; (*Si)GeF₃; bond to *Si (a back bond)", "note": "Its own record lists a doubt. Earlier steps left its group in a pit, and the value includes the relief of any strain there. DFT also followed a path whose top lies 0.12 eV lower. It was passed over for a side reaction or for its product, so there may be an easier way.", "r²SCAN+rVV10": 2.0, "CCSD(T) on a cluster": 2.42, "HSE06-D3(BJ)": 2.21, "rev-vdW-DF2": 1.99, "RPBE": 2.06, "ωB97M-V": 2.33}, {"member": "Si₀.₅Ge₀.₅(100)-(2×1), with one H on each dimer atom; site 4; (*Ge)SiF₃; bond to *Ge (a back bond)", "note": "Its own record lists a doubt. Earlier steps left its group in a pit, and the value includes the relief of any strain there.", "r²SCAN+rVV10": 1.4, "CCSD(T) on a cluster": 1.77, "HSE06-D3(BJ)": 1.6, "rev-vdW-DF2": 1.41, "RPBE": 1.54, "ωB97M-V": 1.64}, {"member": "amorphous SiO₂ with 4.1 OH per nm²; site 1; (*O)SiF₃; bond to *O (a back bond)", "note": "Its own record lists a doubt.", "r²SCAN+rVV10": 1.17, "CCSD(T) on a cluster": 1.38, "HSE06-D3(BJ)": 1.26, "rev-vdW-DF2": 1.16, "RPBE": 1.2, "ωB97M-V": 1.26}, {"member": "amorphous SiO₂ with 4.1 OH per nm²; site 3; (*O)SiF₃; bond to *O (a back bond)", "note": "Its own record lists a doubt.", "r²SCAN+rVV10": 1.38, "CCSD(T) on a cluster": 1.55, "HSE06-D3(BJ)": 1.49, "rev-vdW-DF2": 1.41, "RPBE": 1.54, "ωB97M-V": 1.43}, {"member": "α-cristobalite SiO₂(101) with 4.9 single silanols per nm²; site 1; (*O)SiF₃; bond to *O (a back bond)", "r²SCAN+rVV10": 1.3, "CCSD(T) on a cluster": 1.44, "HSE06-D3(BJ)": 1.41, "rev-vdW-DF2": 1.35, "RPBE": 1.48, "ωB97M-V": 1.33}, {"member": "β-Si₃N₄(0001) with 6.0 NH₂ and 6.0 NH per nm²; site 1; (*N)SiF₃; bond to *N (a back bond)", "note": "Its own record lists a doubt. Its path starts after some of the surface's atoms have changed their bonds, whose barrier wasn't calculated.", "r²SCAN+rVV10": 0.94, "CCSD(T) on a cluster": 1.04, "HSE06-D3(BJ)": 0.98, "rev-vdW-DF2": 0.88, "RPBE": 1.01, "ωB97M-V": 0.97}], "agreement": {"margin": 0.03, "all methods but CCSD(T) on a cluster and RPBE": {"on_each_member's_sign": {"agree": 10, "disagree": 0}, "on_each_pair's_order": {"agree": 41, "disagree": 0, "too_close_to_tell": 4}}, "all methods": {"on_each_member's_sign": {"agree": 10, "disagree": 0}, "on_each_pair's_order": {"agree": 40, "disagree": 0, "too_close_to_tell": 5}}, "HSE06-D3(BJ) against r²SCAN+rVV10": {"on_each_member's_sign": {"agree": 10, "disagree": 0}, "on_each_pair's_order": {"agree": 43, "disagree": 0, "too_close_to_tell": 2}, "mean_difference": 0.155, "mean_absolute_difference_as_percent_of_the_mean_size": 10.5, "mean_absolute_difference_in_changes_between_members_as_percent_of_their_mean_size": 18.4}, "rev-vdW-DF2 against r²SCAN+rVV10": {"on_each_member's_sign": {"agree": 10, "disagree": 0}, "on_each_pair's_order": {"agree": 44, "disagree": 0, "too_close_to_tell": 1}, "mean_difference": 0.006, "mean_absolute_difference_as_percent_of_the_mean_size": 1.5, "mean_absolute_difference_in_changes_between_members_as_percent_of_their_mean_size": 8.6}, "ωB97M-V against r²SCAN+rVV10": {"on_each_member's_sign": {"agree": 10, "disagree": 0}, "on_each_pair's_order": {"agree": 42, "disagree": 0, "too_close_to_tell": 3}, "mean_difference": 0.184, "mean_absolute_difference_as_percent_of_the_mean_size": 12.5, "mean_absolute_difference_in_changes_between_members_as_percent_of_their_mean_size": 36.8}, "CCSD(T) on a cluster against r²SCAN+rVV10": {"on_each_member's_sign": {"agree": 10, "disagree": 0}, "on_each_pair's_order": {"agree": 43, "disagree": 0, "too_close_to_tell": 2}, "mean_difference": 0.293, "mean_absolute_difference_as_percent_of_the_mean_size": 19.9, "mean_absolute_difference_in_changes_between_members_as_percent_of_their_mean_size": 37.0}, "RPBE against r²SCAN+rVV10": {"on_each_member's_sign": {"agree": 10, "disagree": 0}, "on_each_pair's_order": {"agree": 42, "disagree": 0, "too_close_to_tell": 3}, "mean_difference": 0.131, "mean_absolute_difference_as_percent_of_the_mean_size": 8.9, "mean_absolute_difference_in_changes_between_members_as_percent_of_their_mean_size": 21.2}}}, {"quantity": "the largest rise on the whole way from the reactants to the products, any desorption included, in eV", "methods_and_checks": ["Plane-wave PAW DFT on slabs in the DFT code, with no zero-point terms. A learned potential proposed the structures, r²SCAN+rVV10 converged them, and any other method is a single point on those. Where 17 saddles from the same search were set against experiments, mostly for small molecules on silicon and metals, r²SCAN+rVV10's energy from the gas was off by 0.38 eV on average (70% of their mean size), and too low in 16. Against seven measured activation energies of eliminations from silanes, halodisilanes and germanes in the gas, r²SCAN+rVV10 with zero-point terms was off by 0.18 eV on average (8%), and missed our mark on the changes between like reactions (0.28 eV off, or about 100% of their mean size). On those molecules ωB97M-V (7%) and CCSD(T) (5%) met our marks. The highest step of one atom's removal didn't predict the measured activation energies of eight whole etches of Si and SiO₂, and missed our mark. Three of those, all by halogens or their atoms, had a stage for which no path to a stable product was found, and the other five were off by 0.8 eV on average (about 80%). RPBE has no dispersion term, so can put a state that dispersion binds, as it does a large adsorbed molecule, far too high. The methods' agreement is therefore also counted without it. A value “on a cluster” is a hybrid's on the slab, corrected to the named method on a cluster that is cut from it, and so isn't independent of that hybrid's."], "members": [{"member": "Si(100)-(2×1), with one H on each dimer atom; site 1; (*Si)SiF₃; bond to *Si (a back bond)", "note": "Its own record lists a doubt. Earlier steps left its group in a pit, and the value includes the relief of any strain there.", "r²SCAN+rVV10": 1.45, "CCSD(T) on a cluster": 1.81, "HSE06-D3(BJ)": 1.63, "rev-vdW-DF2": 1.45, "RPBE": 1.61, "ωB97M-V": 1.7}, {"member": "Si(111), with one H on each top Si atom; site 1; (*Si)SiF₃; bond to *Si (a back bond)", "note": "Earlier steps left its group in a pit, and the value includes the relief of any strain there.", "r²SCAN+rVV10": 1.53, "CCSD(T) on a cluster": 1.88, "HSE06-D3(BJ)": 1.75, "rev-vdW-DF2": 1.56, "RPBE": 1.8, "ωB97M-V": 1.76}, {"member": "Si₀.₅Ge₀.₅(100)-(2×1), with one H on each dimer atom; site 1; (*Ge)GeF₃; bond to *Ge (a back bond)", "note": "Its own record lists a doubt. Earlier steps left its group in a pit, and the value includes the relief of any strain there.", "r²SCAN+rVV10": 2.07, "CCSD(T) on a cluster": 2.5, "HSE06-D3(BJ)": 2.28, "rev-vdW-DF2": 2.08, "RPBE": 2.24, "ωB97M-V": 2.42}, {"member": "Si₀.₅Ge₀.₅(100)-(2×1), with one H on each dimer atom; site 2; (*Si)SiF₃; bond to *Si (a back bond)", "note": "Its own record lists a doubt. Earlier steps left its group in a pit, and the value includes the relief of any strain there.", "r²SCAN+rVV10": 1.49, "CCSD(T) on a cluster": 1.87, "HSE06-D3(BJ)": 1.67, "rev-vdW-DF2": 1.5, "RPBE": 1.63, "ωB97M-V": 1.73}, {"member": "Si₀.₅Ge₀.₅(100)-(2×1), with one H on each dimer atom; site 3; (*Si)GeF₃; bond to *Si (a back bond)", "note": "Its own record lists a doubt. Earlier steps left its group in a pit, and the value includes the relief of any strain there.", "r²SCAN+rVV10": 2.0, "CCSD(T) on a cluster": 2.42, "HSE06-D3(BJ)": 2.21, "rev-vdW-DF2": 1.99, "RPBE": 2.06, "ωB97M-V": 2.33}, {"member": "Si₀.₅Ge₀.₅(100)-(2×1), with one H on each dimer atom; site 4; (*Ge)SiF₃; bond to *Ge (a back bond)", "note": "Its own record lists a doubt. Earlier steps left its group in a pit, and the value includes the relief of any strain there.", "r²SCAN+rVV10": 1.4, "CCSD(T) on a cluster": 1.77, "HSE06-D3(BJ)": 1.6, "rev-vdW-DF2": 1.41, "RPBE": 1.54, "ωB97M-V": 1.64}, {"member": "amorphous SiO₂ with 4.1 OH per nm²; site 1; (*O)SiF₃; bond to *O (a back bond)", "note": "Its own record lists a doubt.", "r²SCAN+rVV10": 1.17, "CCSD(T) on a cluster": 1.38, "HSE06-D3(BJ)": 1.26, "rev-vdW-DF2": 1.16, "RPBE": 1.2, "ωB97M-V": 1.26}, {"member": "amorphous SiO₂ with 4.1 OH per nm²; site 3; (*O)SiF₃; bond to *O (a back bond)", "note": "Its own record lists a doubt.", "r²SCAN+rVV10": 1.38, "CCSD(T) on a cluster": 1.55, "HSE06-D3(BJ)": 1.49, "rev-vdW-DF2": 1.41, "RPBE": 1.54, "ωB97M-V": 1.43}, {"member": "α-cristobalite SiO₂(101) with 4.9 single silanols per nm²; site 1; (*O)SiF₃; bond to *O (a back bond)", "r²SCAN+rVV10": 1.3, "CCSD(T) on a cluster": 1.44, "HSE06-D3(BJ)": 1.41, "rev-vdW-DF2": 1.35, "RPBE": 1.48, "ωB97M-V": 1.33}, {"member": "β-Si₃N₄(0001) with 6.0 NH₂ and 6.0 NH per nm²; site 1; (*N)SiF₃; bond to *N (a back bond)", "note": "Its own record lists a doubt. Its path starts after some of the surface's atoms have changed their bonds, whose barrier wasn't calculated.", "r²SCAN+rVV10": 0.94, "CCSD(T) on a cluster": 1.04, "HSE06-D3(BJ)": 0.98, "rev-vdW-DF2": 0.88, "RPBE": 1.01, "ωB97M-V": 0.97}], "agreement": {"margin": 0.03, "all methods but CCSD(T) on a cluster and RPBE": {"on_each_member's_sign": {"agree": 10, "disagree": 0}, "on_each_pair's_order": {"agree": 41, "disagree": 0, "too_close_to_tell": 4}}, "all methods": {"on_each_member's_sign": {"agree": 10, "disagree": 0}, "on_each_pair's_order": {"agree": 41, "disagree": 0, "too_close_to_tell": 4}}, "HSE06-D3(BJ) against r²SCAN+rVV10": {"on_each_member's_sign": {"agree": 10, "disagree": 0}, "on_each_pair's_order": {"agree": 43, "disagree": 0, "too_close_to_tell": 2}, "mean_difference": 0.155, "mean_absolute_difference_as_percent_of_the_mean_size": 10.5, "mean_absolute_difference_in_changes_between_members_as_percent_of_their_mean_size": 18.4}, "rev-vdW-DF2 against r²SCAN+rVV10": {"on_each_member's_sign": {"agree": 10, "disagree": 0}, "on_each_pair's_order": {"agree": 44, "disagree": 0, "too_close_to_tell": 1}, "mean_difference": 0.006, "mean_absolute_difference_as_percent_of_the_mean_size": 1.5, "mean_absolute_difference_in_changes_between_members_as_percent_of_their_mean_size": 8.6}, "ωB97M-V against r²SCAN+rVV10": {"on_each_member's_sign": {"agree": 10, "disagree": 0}, "on_each_pair's_order": {"agree": 42, "disagree": 0, "too_close_to_tell": 3}, "mean_difference": 0.184, "mean_absolute_difference_as_percent_of_the_mean_size": 12.5, "mean_absolute_difference_in_changes_between_members_as_percent_of_their_mean_size": 36.8}, "CCSD(T) on a cluster against r²SCAN+rVV10": {"on_each_member's_sign": {"agree": 10, "disagree": 0}, "on_each_pair's_order": {"agree": 43, "disagree": 0, "too_close_to_tell": 2}, "mean_difference": 0.293, "mean_absolute_difference_as_percent_of_the_mean_size": 19.9, "mean_absolute_difference_in_changes_between_members_as_percent_of_their_mean_size": 37.0}, "RPBE against r²SCAN+rVV10": {"on_each_member's_sign": {"agree": 10, "disagree": 0}, "on_each_pair's_order": {"agree": 43, "disagree": 0, "too_close_to_tell": 2}, "mean_difference": 0.138, "mean_absolute_difference_as_percent_of_the_mean_size": 9.4, "mean_absolute_difference_in_changes_between_members_as_percent_of_their_mean_size": 20.4}}}, {"quantity": "the saddle's energy from the gas, in eV", "methods_and_checks": ["Plane-wave PAW DFT on slabs in the DFT code, with no zero-point terms. A learned potential proposed the structures, r²SCAN+rVV10 converged them, and any other method is a single point on those. Where 17 saddles from the same search were set against experiments, mostly for small molecules on silicon and metals, r²SCAN+rVV10's energy from the gas was off by 0.38 eV on average (70% of their mean size), and too low in 16. Against seven measured activation energies of eliminations from silanes, halodisilanes and germanes in the gas, r²SCAN+rVV10 with zero-point terms was off by 0.18 eV on average (8%), and missed our mark on the changes between like reactions (0.28 eV off, or about 100% of their mean size). On those molecules ωB97M-V (7%) and CCSD(T) (5%) met our marks. The highest step of one atom's removal didn't predict the measured activation energies of eight whole etches of Si and SiO₂, and missed our mark. Three of those, all by halogens or their atoms, had a stage for which no path to a stable product was found, and the other five were off by 0.8 eV on average (about 80%). RPBE has no dispersion term, so can put a state that dispersion binds, as it does a large adsorbed molecule, far too high. The methods' agreement is therefore also counted without it. A value “on a cluster” is a hybrid's on the slab, corrected to the named method on a cluster that is cut from it, and so isn't independent of that hybrid's."], "members": [{"member": "Si(100)-(2×1), with one H on each dimer atom; site 1; (*Si)SiF₃; bond to *Si (a back bond)", "note": "Its own record lists a doubt. Earlier steps left its group in a pit, and the value includes the relief of any strain there.", "r²SCAN+rVV10": 1.18, "CCSD(T) on a cluster": 1.58, "HSE06-D3(BJ)": 1.43, "rev-vdW-DF2": 1.24, "RPBE": 1.61, "ωB97M-V": 1.43}, {"member": "Si(111), with one H on each top Si atom; site 1; (*Si)SiF₃; bond to *Si (a back bond)", "note": "Earlier steps left its group in a pit, and the value includes the relief of any strain there.", "r²SCAN+rVV10": 1.28, "CCSD(T) on a cluster": 1.67, "HSE06-D3(BJ)": 1.54, "rev-vdW-DF2": 1.35, "RPBE": 1.77, "ωB97M-V": 1.54}, {"member": "Si₀.₅Ge₀.₅(100)-(2×1), with one H on each dimer atom; site 1; (*Ge)GeF₃; bond to *Ge (a back bond)", "note": "Its own record lists a doubt. Earlier steps left its group in a pit, and the value includes the relief of any strain there.", "r²SCAN+rVV10": 1.63, "CCSD(T) on a cluster": 2.14, "HSE06-D3(BJ)": 1.92, "rev-vdW-DF2": 1.69, "RPBE": 2.11, "ωB97M-V": 2.02}, {"member": "Si₀.₅Ge₀.₅(100)-(2×1), with one H on each dimer atom; site 2; (*Si)SiF₃; bond to *Si (a back bond)", "note": "Its own record lists a doubt. Earlier steps left its group in a pit, and the value includes the relief of any strain there.", "r²SCAN+rVV10": 1.18, "CCSD(T) on a cluster": 1.59, "HSE06-D3(BJ)": 1.43, "rev-vdW-DF2": 1.24, "RPBE": 1.6, "ωB97M-V": 1.45}, {"member": "Si₀.₅Ge₀.₅(100)-(2×1), with one H on each dimer atom; site 3; (*Si)GeF₃; bond to *Si (a back bond)", "note": "Its own record lists a doubt. Earlier steps left its group in a pit, and the value includes the relief of any strain there.", "r²SCAN+rVV10": 1.58, "CCSD(T) on a cluster": 2.07, "HSE06-D3(BJ)": 1.87, "rev-vdW-DF2": 1.63, "RPBE": 1.97, "ωB97M-V": 1.94}, {"member": "Si₀.₅Ge₀.₅(100)-(2×1), with one H on each dimer atom; site 4; (*Ge)SiF₃; bond to *Ge (a back bond)", "note": "Its own record lists a doubt. Earlier steps left its group in a pit, and the value includes the relief of any strain there.", "r²SCAN+rVV10": 1.12, "CCSD(T) on a cluster": 1.52, "HSE06-D3(BJ)": 1.37, "rev-vdW-DF2": 1.18, "RPBE": 1.53, "ωB97M-V": 1.38}, {"member": "amorphous SiO₂ with 4.1 OH per nm²; site 1; (*O)SiF₃; bond to *O (a back bond)", "note": "Its own record lists a doubt.", "r²SCAN+rVV10": 0.52, "HSE06-D3(BJ)": 0.68, "rev-vdW-DF2": 0.58, "RPBE": 0.96, "ωB97M-V": 0.68}, {"member": "amorphous SiO₂ with 4.1 OH per nm²; site 3; (*O)SiF₃; bond to *O (a back bond)", "note": "Its own record lists a doubt.", "r²SCAN+rVV10": 0.56, "CCSD(T) on a cluster": 0.85, "HSE06-D3(BJ)": 0.76, "rev-vdW-DF2": 0.68, "RPBE": 1.13, "ωB97M-V": 0.72}, {"member": "α-cristobalite SiO₂(101) with 4.9 single silanols per nm²; site 1; (*O)SiF₃; bond to *O (a back bond)", "r²SCAN+rVV10": 0.56, "CCSD(T) on a cluster": 0.84, "HSE06-D3(BJ)": 0.76, "rev-vdW-DF2": 0.66, "RPBE": 1.11, "ωB97M-V": 0.71}, {"member": "β-Si₃N₄(0001) with 6.0 NH₂ and 6.0 NH per nm²; site 1; (*N)SiF₃; bond to *N (a back bond)", "note": "Its own record lists a doubt. Its path starts after some of the surface's atoms have changed their bonds, whose barrier wasn't calculated.", "r²SCAN+rVV10": 0.09, "CCSD(T) on a cluster": 0.38, "HSE06-D3(BJ)": 0.29, "rev-vdW-DF2": 0.13, "RPBE": 0.44, "ωB97M-V": 0.28}]}, {"quantity": "the adsorption energy, in eV", "methods_and_checks": ["Plane-wave PAW DFT on slabs in the DFT code, with no zero-point terms. A learned potential proposed the structures, r²SCAN+rVV10 converged them, and any other method is a single point on those. Where 17 saddles from the same search were set against experiments, mostly for small molecules on silicon and metals, r²SCAN+rVV10's energy from the gas was off by 0.38 eV on average (70% of their mean size), and too low in 16. Against seven measured activation energies of eliminations from silanes, halodisilanes and germanes in the gas, r²SCAN+rVV10 with zero-point terms was off by 0.18 eV on average (8%), and missed our mark on the changes between like reactions (0.28 eV off, or about 100% of their mean size). On those molecules ωB97M-V (7%) and CCSD(T) (5%) met our marks. The highest step of one atom's removal didn't predict the measured activation energies of eight whole etches of Si and SiO₂, and missed our mark. Three of those, all by halogens or their atoms, had a stage for which no path to a stable product was found, and the other five were off by 0.8 eV on average (about 80%). RPBE has no dispersion term, so can put a state that dispersion binds, as it does a large adsorbed molecule, far too high. The methods' agreement is therefore also counted without it. A value “on a cluster” is a hybrid's on the slab, corrected to the named method on a cluster that is cut from it, and so isn't independent of that hybrid's."], "members": [{"member": "Si(100)-(2×1), with one H on each dimer atom; site 1; (*Si)SiF₃; bond to *Si (a back bond)", "note": "Its own record lists a doubt. Earlier steps left its group in a pit, and the value includes the relief of any strain there.", "r²SCAN+rVV10": -0.28, "CCSD(T) on a cluster": -0.24, "HSE06-D3(BJ)": -0.21, "rev-vdW-DF2": -0.21, "RPBE": 0.07, "ωB97M-V": -0.26}, {"member": "Si(111), with one H on each top Si atom; site 1; (*Si)SiF₃; bond to *Si (a back bond)", "note": "Earlier steps left its group in a pit, and the value includes the relief of any strain there.", "r²SCAN+rVV10": -0.25, "CCSD(T) on a cluster": -0.21, "HSE06-D3(BJ)": -0.21, "rev-vdW-DF2": -0.21, "RPBE": -0.03, "ωB97M-V": -0.23}, {"member": "Si₀.₅Ge₀.₅(100)-(2×1), with one H on each dimer atom; site 1; (*Ge)GeF₃; bond to *Ge (a back bond)", "note": "Its own record lists a doubt. Earlier steps left its group in a pit, and the value includes the relief of any strain there.", "r²SCAN+rVV10": -0.44, "CCSD(T) on a cluster": -0.36, "HSE06-D3(BJ)": -0.36, "rev-vdW-DF2": -0.39, "RPBE": -0.13, "ωB97M-V": -0.4}, {"member": "Si₀.₅Ge₀.₅(100)-(2×1), with one H on each dimer atom; site 2; (*Si)SiF₃; bond to *Si (a back bond)", "note": "Its own record lists a doubt. Earlier steps left its group in a pit, and the value includes the relief of any strain there.", "r²SCAN+rVV10": -0.31, "CCSD(T) on a cluster": -0.28, "HSE06-D3(BJ)": -0.25, "rev-vdW-DF2": -0.25, "RPBE": -0.02, "ωB97M-V": -0.28}, {"member": "Si₀.₅Ge₀.₅(100)-(2×1), with one H on each dimer atom; site 3; (*Si)GeF₃; bond to *Si (a back bond)", "note": "Its own record lists a doubt. Earlier steps left its group in a pit, and the value includes the relief of any strain there.", "r²SCAN+rVV10": -0.42, "CCSD(T) on a cluster": -0.35, "HSE06-D3(BJ)": -0.34, "rev-vdW-DF2": -0.36, "RPBE": -0.09, "ωB97M-V": -0.38}, {"member": "Si₀.₅Ge₀.₅(100)-(2×1), with one H on each dimer atom; site 4; (*Ge)SiF₃; bond to *Ge (a back bond)", "note": "Its own record lists a doubt. Earlier steps left its group in a pit, and the value includes the relief of any strain there.", "r²SCAN+rVV10": -0.28, "CCSD(T) on a cluster": -0.25, "HSE06-D3(BJ)": -0.23, "rev-vdW-DF2": -0.23, "RPBE": -0.01, "ωB97M-V": -0.26}, {"member": "amorphous SiO₂ with 4.1 OH per nm²; site 1; (*O)SiF₃; bond to *O (a back bond)", "note": "Its own record lists a doubt.", "r²SCAN+rVV10": -0.65, "CCSD(T) on a cluster": -0.56, "HSE06-D3(BJ)": -0.58, "rev-vdW-DF2": -0.58, "RPBE": -0.23, "ωB97M-V": -0.58}, {"member": "amorphous SiO₂ with 4.1 OH per nm²; site 3; (*O)SiF₃; bond to *O (a back bond)", "note": "Its own record lists a doubt.", "CCSD(T) on a cluster": -0.69, "HSE06-D3(BJ)": -0.73, "rev-vdW-DF2": -0.74, "RPBE": -0.42, "ωB97M-V": -0.71}, {"member": "α-cristobalite SiO₂(101) with 4.9 single silanols per nm²; site 1; (*O)SiF₃; bond to *O (a back bond)", "r²SCAN+rVV10": -0.74, "CCSD(T) on a cluster": -0.6, "HSE06-D3(BJ)": -0.64, "rev-vdW-DF2": -0.69, "RPBE": -0.38, "ωB97M-V": -0.62}, {"member": "β-Si₃N₄(0001) with 6.0 NH₂ and 6.0 NH per nm²; site 1; (*N)SiF₃; bond to *N (a back bond)", "note": "Its own record lists a doubt. Its path starts after some of the surface's atoms have changed their bonds, whose barrier wasn't calculated.", "r²SCAN+rVV10": -0.85, "CCSD(T) on a cluster": -0.66, "HSE06-D3(BJ)": -0.69, "rev-vdW-DF2": -0.76, "RPBE": -0.57, "ωB97M-V": -0.69}]}, {"quantity": "the reaction energy, in eV", "methods_and_checks": ["Plane-wave PAW DFT on slabs in the DFT code, with no zero-point terms. A learned potential proposed the structures, r²SCAN+rVV10 converged them, and any other method is a single point on those. Where 17 saddles from the same search were set against experiments, mostly for small molecules on silicon and metals, r²SCAN+rVV10's energy from the gas was off by 0.38 eV on average (70% of their mean size), and too low in 16. Against seven measured activation energies of eliminations from silanes, halodisilanes and germanes in the gas, r²SCAN+rVV10 with zero-point terms was off by 0.18 eV on average (8%), and missed our mark on the changes between like reactions (0.28 eV off, or about 100% of their mean size). On those molecules ωB97M-V (7%) and CCSD(T) (5%) met our marks. The highest step of one atom's removal didn't predict the measured activation energies of eight whole etches of Si and SiO₂, and missed our mark. Three of those, all by halogens or their atoms, had a stage for which no path to a stable product was found, and the other five were off by 0.8 eV on average (about 80%). RPBE has no dispersion term, so can put a state that dispersion binds, as it does a large adsorbed molecule, far too high. The methods' agreement is therefore also counted without it. A value “on a cluster” is a hybrid's on the slab, corrected to the named method on a cluster that is cut from it, and so isn't independent of that hybrid's."], "members": [{"member": "Si(100)-(2×1), with one H on each dimer atom; site 1; (*Si)SiF₃; bond to *Si (a back bond)", "note": "Its own record lists a doubt. Earlier steps left its group in a pit, and the value includes the relief of any strain there.", "r²SCAN+rVV10": -1.5, "CCSD(T) on a cluster": -1.54, "HSE06-D3(BJ)": -1.29, "rev-vdW-DF2": -1.37, "RPBE": -1.81, "ωB97M-V": -1.46}, {"member": "Si(111), with one H on each top Si atom; site 1; (*Si)SiF₃; bond to *Si (a back bond)", "note": "Earlier steps left its group in a pit, and the value includes the relief of any strain there.", "r²SCAN+rVV10": -1.73, "CCSD(T) on a cluster": -1.78, "HSE06-D3(BJ)": -1.55, "rev-vdW-DF2": -1.59, "RPBE": -1.99, "ωB97M-V": -1.7}, {"member": "Si₀.₅Ge₀.₅(100)-(2×1), with one H on each dimer atom; site 1; (*Ge)GeF₃; bond to *Ge (a back bond)", "note": "Its own record lists a doubt. Earlier steps left its group in a pit, and the value includes the relief of any strain there.", "r²SCAN+rVV10": 0.39, "CCSD(T) on a cluster": 0.32, "HSE06-D3(BJ)": 0.52, "rev-vdW-DF2": 0.52, "RPBE": -0.06, "ωB97M-V": 0.42}, {"member": "Si₀.₅Ge₀.₅(100)-(2×1), with one H on each dimer atom; site 2; (*Si)SiF₃; bond to *Si (a back bond)", "note": "Its own record lists a doubt. Earlier steps left its group in a pit, and the value includes the relief of any strain there.", "r²SCAN+rVV10": -1.52, "CCSD(T) on a cluster": -1.58, "HSE06-D3(BJ)": -1.32, "rev-vdW-DF2": -1.42, "RPBE": -1.86, "ωB97M-V": -1.5}, {"member": "Si₀.₅Ge₀.₅(100)-(2×1), with one H on each dimer atom; site 3; (*Si)GeF₃; bond to *Si (a back bond)", "note": "Its own record lists a doubt. Earlier steps left its group in a pit, and the value includes the relief of any strain there.", "r²SCAN+rVV10": 0.25, "CCSD(T) on a cluster": 0.19, "HSE06-D3(BJ)": 0.39, "rev-vdW-DF2": 0.36, "RPBE": -0.22, "ωB97M-V": 0.28}, {"member": "Si₀.₅Ge₀.₅(100)-(2×1), with one H on each dimer atom; site 4; (*Ge)SiF₃; bond to *Ge (a back bond)", "note": "Its own record lists a doubt. Earlier steps left its group in a pit, and the value includes the relief of any strain there.", "r²SCAN+rVV10": -1.34, "CCSD(T) on a cluster": -1.38, "HSE06-D3(BJ)": -1.13, "rev-vdW-DF2": -1.2, "RPBE": -1.6, "ωB97M-V": -1.29}, {"member": "amorphous SiO₂ with 4.1 OH per nm²; site 1; (*O)SiF₃; bond to *O (a back bond)", "note": "Its own record lists a doubt. It's to the lowest product found. The path's own is -0.01 eV in r²SCAN+rVV10.", "r²SCAN+rVV10": -0.21, "CCSD(T) on a cluster": -0.16, "HSE06-D3(BJ)": -0.16, "rev-vdW-DF2": -0.26, "RPBE": -0.47, "ωB97M-V": -0.16}, {"member": "amorphous SiO₂ with 4.1 OH per nm²; site 3; (*O)SiF₃; bond to *O (a back bond)", "note": "Its own record lists a doubt. It's to the lowest product found. The path's own is +0.05 eV in r²SCAN+rVV10.", "r²SCAN+rVV10": -0.13, "CCSD(T) on a cluster": -0.1, "HSE06-D3(BJ)": -0.02, "rev-vdW-DF2": -0.11, "RPBE": -0.26, "ωB97M-V": -0.11}, {"member": "α-cristobalite SiO₂(101) with 4.9 single silanols per nm²; site 1; (*O)SiF₃; bond to *O (a back bond)", "note": "It's to the lowest product found. The path's own is -0.12 eV in r²SCAN+rVV10.", "r²SCAN+rVV10": -0.2, "CCSD(T) on a cluster": -0.12, "HSE06-D3(BJ)": -0.11, "rev-vdW-DF2": -0.22, "RPBE": -0.52, "ωB97M-V": -0.13}, {"member": "β-Si₃N₄(0001) with 6.0 NH₂ and 6.0 NH per nm²; site 1; (*N)SiF₃; bond to *N (a back bond)", "note": "Its own record lists a doubt. Its path starts after some of the surface's atoms have changed their bonds, whose barrier wasn't calculated.", "r²SCAN+rVV10": -0.61, "CCSD(T) on a cluster": -0.69, "HSE06-D3(BJ)": -0.49, "rev-vdW-DF2": -0.62, "RPBE": -1.25, "ωB97M-V": -0.53}], "agreement": {"margin": 0.03, "all methods but CCSD(T) on a cluster and RPBE": {"on_each_member's_sign": {"agree": 9, "disagree": 0, "too_close_to_tell": 1}, "on_each_pair's_order": {"agree": 42, "disagree": 0, "too_close_to_tell": 3}}, "all methods": {"on_each_member's_sign": {"agree": 7, "disagree": 2, "too_close_to_tell": 1}, "on_each_pair's_order": {"agree": 42, "disagree": 1, "too_close_to_tell": 2}}, "HSE06-D3(BJ) against r²SCAN+rVV10": {"on_each_member's_sign": {"agree": 9, "disagree": 0, "too_close_to_tell": 1}, "on_each_pair's_order": {"agree": 43, "disagree": 0, "too_close_to_tell": 2}, "mean_difference": 0.144, "mean_absolute_difference_as_percent_of_the_mean_size": 18.3, "mean_absolute_difference_in_changes_between_members_as_percent_of_their_mean_size": 6.9}, "rev-vdW-DF2 against r²SCAN+rVV10": {"on_each_member's_sign": {"agree": 10, "disagree": 0}, "on_each_pair's_order": {"agree": 43, "disagree": 0, "too_close_to_tell": 2}, "mean_difference": 0.069, "mean_absolute_difference_as_percent_of_the_mean_size": 10.8, "mean_absolute_difference_in_changes_between_members_as_percent_of_their_mean_size": 9.2}, "ωB97M-V against r²SCAN+rVV10": {"on_each_member's_sign": {"agree": 10, "disagree": 0}, "on_each_pair's_order": {"agree": 42, "disagree": 0, "too_close_to_tell": 3}, "mean_difference": 0.042, "mean_absolute_difference_as_percent_of_the_mean_size": 5.3, "mean_absolute_difference_in_changes_between_members_as_percent_of_their_mean_size": 2.5}, "CCSD(T) on a cluster against r²SCAN+rVV10": {"on_each_member's_sign": {"agree": 10, "disagree": 0}, "on_each_pair's_order": {"agree": 42, "disagree": 0, "too_close_to_tell": 3}, "mean_difference": -0.024, "mean_absolute_difference_as_percent_of_the_mean_size": 7.1, "mean_absolute_difference_in_changes_between_members_as_percent_of_their_mean_size": 6.6}, "RPBE against r²SCAN+rVV10": {"on_each_member's_sign": {"agree": 8, "disagree": 2}, "on_each_pair's_order": {"agree": 43, "disagree": 0, "too_close_to_tell": 2}, "mean_difference": -0.344, "mean_absolute_difference_as_percent_of_the_mean_size": 43.7, "mean_absolute_difference_in_changes_between_members_as_percent_of_their_mean_size": 17.2}}}]}